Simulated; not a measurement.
{"formula": "HgGa4P4Se", "space_group": "R3m", "property": "point defect", "of": {"defect": "Mg on Ga's site", "site": ["Ga", "3a", 0, 0, 0.5885]}, "method": {"name": "HSE06 supercell at one k-point, with the atoms held where r²SCAN left them after a search in PBEsol, and corrected for its size", "program": "VASP 6.6.1, with our DFT code for the band gap and the permittivities, and pydefect 0.10.1 for the correction"}, "notes": ["Only the nearest neighbours are listed, so longer bonds may be left out.", "A shallow level's depth isn't the hybrid's own, since the model takes its mass and permittivity from the study in r²SCAN.", "The remaining notes are on the crystal's structure and ground state.", "With spin–orbit coupling a gap in r²SCAN is usually too narrow, so it needn't be nearer the real one than the gap without."], "caution": "Some of these results are doubtful; see the notes after them.", "structure": {"cell": {"a": 3.904, "c": 49.27}, "sites": [["Hg", "3a", 0, 0, 0], ["Ga", "3a", 0, 0, 0.1919], ["Ga", "3a", 0, 0, 0.398], ["Ga", "3a", 0, 0, 0.5885], ["Ga", "3a", 0, 0, 0.795], ["P", "3a", 0, 0, 0.0494], ["P", "3a", 0, 0, 0.2399], ["P", "3a", 0, 0, 0.4461], ["P", "3a", 0, 0, 0.843], ["Se", "3a", 0, 0, 0.6374]], "relaxed_in": "r²SCAN", "starting_structure": "a calculated one, made by putting other elements into a structure from the Materials Project or the Crystallography Open Database and relaxing it with the learned potential PET-OMat"}, "values": {"host_band_gap_eV": 1.63, "stable_charges": [0, -1], "transition_levels": [{"charges": "0/-1", "above_valence_band_eV": 0.05, "below_conduction_band_eV": 1.58, "kind": "shallow acceptor"}]}, "ground_state": {"method": "r²SCAN", "program": "our DFT code", "energy_above_hull_meV_per_atom": 29, "magnetic_order": "none"}, "notes_on_the_results": {"notes": ["Charges from +1 to −1 were calculated, in a supercell of 70 atoms whose images lie 10.3 Å apart. There, at one mean-value k-point, away from Γ, VASP relaxed nine defect structures with PBEsol, and then, with r²SCAN, the best at each charge that the defect held. A relaxation stops, often at its first step in the second functional, once it is predicted to gain under 4 meV more in the first or 8 meV in the second, and that gain is counted. One that runs out of steps may have up to 50 meV left. The size correction (after Kumagai and Oba) uses a static permittivity of 12.9 to 14.5 by axis. Of three sites it is on the one that is lowest at a charge of −1, by 0.29 and 0.33 eV in PBEsol. Its other charges were started only there, and on another site its levels may differ. Of the four sites that Ga has, only three were calculated.", "VASP then ran HSE06 on two of the defect's structures and on the perfect cell, with the atoms held. Those are the states that were stable in r²SCAN or might become so, and the hybrid hasn't tested any other charge. The valence-band top is the perfect cell's highest level, moved by r²SCAN's step from its k-point to the true top, and the gap of 1.6 eV is HSE06's by our DFT code. These values leave out spin–orbit coupling, which narrows the ground state's gap by 0.11 eV.", "As the Fermi level rises through the gap, the defect's charge goes from 0 to −1. (0/−1) is shallow: no deeper state of its hole was found, and a hydrogen-like model with a calculated band mass of 0.76 free-electron masses binds it by roughly 0.053 eV. No positive state was found to be stable in the gap.", "Counting from the valence-band top, the study from r²SCAN's energies, in the same gap, has (0/−1) shallow, about 0.053 eV from the valence-band top by a hydrogen-like model.", "At a charge of −1, it has 3 P at 2.49 Å and 1 Se at 2.49 Å, where Ga had 3 P at 2.38 Å and 1 Se at 2.41 Å.", "In HSE06 some of the charge is in a band at a charge of 0, so that state is left out.", "These further numbers aren't settled. A state at a charge of 0 isn't counted, since some of the charge is in a band. If it is counted, then by HSE06's own states, at 0 and −1, (0/−1) lies 0.15 eV above the valence-band top. The energy of so spread a hole depends on the cell. At its one k-point, the perfect crystal's highest filled level lies 0.10 eV below the valence-band top, and the hole gains up to 0.09 eV by exchange with itself.", "The remaining notes are on the crystal's structure and ground state.", "Without spin–orbit coupling, a narrow gap in r²SCAN of a compound of Sb, Te, Hg or Tl can be too wide as well as too narrow."], "on_the_method": {"known_error": "Only two deep acceptors' levels were checked, which were 0.06 and 0.13 eV deeper than measured."}}, "run_times": {"this_property": ["Our DFT code, r²SCAN single point (10 atoms, 49 k-points): 11 s on 4 vCPUs (AMD EPYC).", "Our DFT code, HSE06 single point with band energies (10 atoms, 100 k-points, bands at 2 k-points): 40 min on 16 vCPUs (AMD EPYC).", "Our DFT code, r²SCAN single point with band energies (10 atoms, 121 k-points, bands at 4 k-points): 13 s on 4 vCPUs (AMD EPYC).", "Our DFT code, r²SCAN DFPT Γ-point phonons, permittivity and Born charges with their ground state (10 atoms, 128 k-points, 1,024-point k-mesh for the density and further k-points of its own for the field's response): 2.3 min on 16 vCPUs (AMD EPYC).", "pydefect, finite-size charge corrections, 9 runs: 2 to 3 s each on 4 vCPUs, summing to 21 s.", "Its runs, timed or not, include those on the perfect crystal, and the semilocal search for the defect's structures."]}}